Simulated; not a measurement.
{"formula": "WCl3", "space_group": "P1", "property": "band gap", "method": {"name": "HSE06, without phonons or spin–orbit coupling", "program": "dft", "known_error": "In our one test on a magnet of a 4d or 5d metal HSE06's gap was about 2 eV wider than the measured one, and in 44 magnetic insulators of 3d metals it missed by 0.7 eV on average."}, "notes": ["The least direct gap is taken within one spin.", "Spin–orbit coupling, which is left out, may change this gap.", "An atomic sphere holds only a third to three quarters of a 4d or 5d ion's spin.", "Coordinates of k are in the reciprocal axes of the conventional cell.", "The remaining notes are on the crystal's structure and ground state.", "Another structure of this formula may hold other molecules, as an isomer does, and then isn't a form of the same compound.", "The magnetic orders were compared without spin–orbit coupling, which is strong on W, and can change which is lowest.", "r²SCAN+U+rVV10 can choose the wrong magnetic order, or give one to a crystal that really has none.", "With a U, an order of the d orbitals can distort a crystal far more than it really does."], "caution": "Some of these results are doubtful; see the notes after them.", "values": {"band_gap_eV": 0.89, "gap_type": "between opposite spins", "valence_top_at": "zone-boundary point k = (0.5, 0, −0.5)", "conduction_bottom_at": "Γ", "least_direct_gap_eV": 0.93, "least_direct_gap_at": "zone-boundary point k = (0.5, 0, −0.5)", "band_gap_with_spin_orbit_eV": null, "sizes_of_the_largest_moments_within_atomic_spheres_μB": {"W": 0.81}}, "structure": {"cell": {"a": 8.559, "b": 9.115, "c": 9.139, "alpha": 110.78, "beta": 108.31, "gamma": 107.91}, "sites": [["W", "1a", 0, 0, 0], ["W", "1a", 0.0461, 0.7204, 0.5332], ["W", "1a", 0.1936, 0.7728, 0.9102], ["W", "1a", 0.2856, 0.0974, 0.8578], ["W", "1a", 0.7646, 0.6262, 0.6714], ["W", "1a", 0.8642, 0.9548, 0.6257], ["Cl", "1a", 0.0667, 0.5657, 0.2779], ["Cl", "1a", 0.1312, 0.2196, 0.7077], ["Cl", "1a", 0.1881, 0.9204, 0.1853], ["Cl", "1a", 0.2296, 0.6006, 0.6622], ["Cl", "1a", 0.2783, 0.2735, 0.1198], ["Cl", "1a", 0.3324, 0.9644, 0.6084], ["Cl", "1a", 0.3673, 0.668, 0.0606], ["Cl", "1a", 0.4924, 0.3725, 0.5699], ["Cl", "1a", 0.4927, 0.0208, 0.0249], ["Cl", "1a", 0.5586, 0.3517, 0.9633], ["Cl", "1a", 0.5611, 0.7057, 0.5048], ["Cl", "1a", 0.6929, 0.0627, 0.4768], ["Cl", "1a", 0.7134, 0.755, 0.9189], ["Cl", "1a", 0.7667, 0.4461, 0.4079], ["Cl", "1a", 0.8212, 0.123, 0.8693], ["Cl", "1a", 0.864, 0.8038, 0.3484], ["Cl", "1a", 0.9234, 0.5072, 0.8225], ["Cl", "1a", 0.9761, 0.1508, 0.2535]], "relaxed_in": "r²SCAN+U+rVV10 (U = 3 eV on W)", "starting_structure": "a calculated one from the Materials Project"}, "ground_state": {"method": "r²SCAN+U+rVV10", "program": "dft", "energy_above_hull_meV_per_atom": 253, "band_gap_eV": 1.11, "band_gap_with_spin_orbit_eV": 0.92, "magnetic_order": "ferrimagnetic"}, "notes_on_the_results": {"notes": ["Those differ slightly, which adds to the error of any difference between the runs, and can by itself fail a check.", "In HSE06's run a moment on W fell from 1.29 to 0.24 μB. In many like cases that we examined, a state that kept its moment lay lower in HSE06, so this gap may be a higher state's, and far off.", "The valence top is in the spin of the positive moments, and the conduction bottom in the other.", "The moments change markedly in HSE06: one on W is 0.24 μB, against 1.29 μB in r²SCAN+U+rVV10.", "HSE06 with spin–orbit coupling isn't set up here for magnets. The change that the coupling makes in r²SCAN+U+rVV10 would leave a gap of 0.70 eV, but what it does to this partly filled shell there needn't hold in HSE06.", "The remaining notes are on the crystal's structure and ground state.", "The crystal's relaxation began in space group R-3 with 24 atoms in the primitive cell, and didn't keep that symmetry.", "The crystal lies 253 meV per atom above another structure of this formula, in space group R-3.", "Its opposed W moments are equal, as in an antiferromagnet, and it counts as ferrimagnetic only because no symmetry relates their sites.", "The gap in r²SCAN+U+rVV10 may be too narrow, but a U on Mo or W can also open a gap in a crystal that is really a metal.", "A U works against bonds between atoms of Mo or W, and favours moments in their place: in our tests with r²SCAN, it removed the pairs of MoO₂'s measured structure, and took the real La₂Mo₂O₇ from 9 to 67 meV per atom above the hull. Here such atoms have moments and lie near enough to bond, so those moments, the structure and any gap may be false, and the crystal may seem more stable than it is."]}, "run_times": {"this_property": ["HSE06 single point with band energies (24 atoms, 18 k-points, bands at 6 k-points, spin-polarised): 3.5 min on 32 vCPUs (Intel Xeon).", "PBEsol+U single point, 2 runs (24 atoms, 8 k-points, spin-polarised): 37 to 46 s each on 4 vCPUs (Intel Xeon).", "PBEsol+U search for the lowest filling of the orbitals (24 atoms, 8 k-points, spin-polarised, light settings): 4.8 min on 4 vCPUs (Intel Xeon).", "HSE06 single point with band energies (24 atoms, 18 k-points, bands at 6 k-points, spin-polarised): 17 min on 32 vCPUs (Intel Xeon).", "Together these used 11 vCPU-hours."]}}